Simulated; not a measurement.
{"formula": "Bi2O2S", "space_group": "Pnnm", "property": "point defect", "of": {"defect": "O vacancy"}, "method": {"name": "DD-RSH-CAM supercell at one k-point, with the atoms held where r²SCAN left them after a search in PBEsol, and corrected for its size", "program": "VASP 6.6.1, with our DFT code for the band gap and the permittivities, and pydefect 0.10.1 for the correction", "known_error": "Seven anion vacancies' levels were 0.2 eV from measured ones on average."}, "notes": ["The remaining notes are on the crystal's structure and ground state.", "Without spin–orbit coupling, the gap in r²SCAN of a compound of Pb, Bi or Po can be far wider than the real one, as it is in PbTe and Bi₂Te₃.", "With spin–orbit coupling a gap in r²SCAN is usually too narrow, so it needn't be nearer the real one than the gap without."], "caution": "Some of these results are doubtful; see the notes after them.", "values": {"host_band_gap_eV": 1.58, "stable_charges": [2, 1, 0], "further_charges_may_be_stable": true, "transition_levels": [{"charges": "+2/+1", "above_valence_band_eV": 1.58, "below_conduction_band_eV": 0.0, "kind": "shallow donor"}, {"charges": "+1/0", "above_valence_band_eV": 1.57, "below_conduction_band_eV": 0.0}]}, "structure": {"cell": {"a": 3.92, "b": 11.965, "c": 3.849}, "sites": [["Bi", "4g", 0.1111, 0.3556, 0], ["O", "4g", 0.4232, 0.7486, 0], ["S", "2a", 0, 0, 0]], "relaxed_in": "r²SCAN", "starting_structure": "a calculated one from the Materials Project"}, "ground_state": {"method": "r²SCAN", "program": "our DFT code", "energy_above_hull_meV_per_atom": 0, "magnetic_order": "none"}, "notes_on_the_results": {"notes": ["Charges from +2 to 0 were calculated, in a supercell of 80 atoms whose images lie 11.0 Å apart. There, at one mean-value k-point, away from Γ, VASP relaxed six defect structures with PBEsol, and then, with r²SCAN, the best at each charge that the defect held. A relaxation stops, often at its first step in the second functional, once it is predicted to gain under 4 meV more in the first or 8 meV in the second, and that gain is counted. One that runs out of steps may have up to 50 meV left. The size correction (after Kumagai and Oba) uses a static permittivity of 124 to over 200 by axis.", "VASP then ran DD-RSH-CAM on three of the defect's structures and on the perfect cell, with the atoms held. Those are the states that were stable in r²SCAN or might become so, and the hybrid hasn't tested any other charge. The valence-band top is the perfect cell's highest level, moved by r²SCAN's step from its k-point to the true top, and the gap of 1.6 eV is DD-RSH-CAM's by our DFT code. These values leave out spin–orbit coupling, which narrows the ground state's gap by 0.31 eV. DD-RSH-CAM's share of exact exchange falls from 100% at short range to 11% at long range, which is the inverse of the crystal's electronic permittivity, and is half way between at 0.4 Å.", "As the Fermi level rises through the gap, the defect's charge goes from +2 to +1, then 0. (+2/+1) is shallow: no deeper state of its electron was found, and a hydrogen-like model with a calculated band mass of 0.23 free-electron masses binds it by under 0.01 eV. (+1/0) lies 1.57 eV above the valence-band top and 0.00 eV below the conduction-band bottom. No negative state was found to be stable in the gap.", "Counting from the valence-band top, the study from r²SCAN's energies, in HSE06's gap of 1.6 eV, has (+2/0) at 1.45 eV. That puts (+2/0) 0.13 eV below HSE06's conduction-band bottom.", "At a charge of +2, its 4 nearest Bi (at first 2.21 to 2.44 Å away) move by 0.2 to 0.4 Å outwards. At a charge of 0, its 4 nearest Bi (at first 2.21 to 2.44 Å away) move by up to 0.2 Å outwards and 0.3 Å inwards.", "No run was made at a negative charge, since the search stops where PBEsol shows no level of the defect's own for more electrons, so such a state isn't ruled out.", "A shallow level's depth isn't the hybrid's own, since the model takes its mass and permittivity from the study in r²SCAN. In our tests on nine oxides of Zn, Cd or main-group metals, DD-RSH-CAM's gap was always wider than the measured one, by 0.7 eV on average. So this gap may be too wide, and levels may lie nearer one edge or both than is given."]}, "run_times": {"this_property": ["Our DFT code, r²SCAN DFPT permittivity and Born charges with their ground state (10 atoms, 100 k-points, 400-point k-mesh for the field's response in a reduced basis): 52 s on 16 vCPUs (AMD EPYC).", "Our DFT code, RPA@r²SCAN dielectric matrix at one q-point with its ground state (10 atoms, 4 k-points, 753 empty bands, 150 eV screening cutoff): 13 s on 16 vCPUs (Intel Xeon).", "Our DFT code, DD-RSH-CAM single point (10 atoms, 96 k-points): 77 s on 16 vCPUs (Intel Xeon).", "Our DFT code, DD-RSH-CAM's screened stand-in single point with band energies (10 atoms, 96 k-points, bands at 1 k-point): 38 s on 16 vCPUs (AMD EPYC).", "Our DFT code, r²SCAN single point, 2 runs (10 atoms): 6 s (50 k-points) and 9 s (196 k-points) on 4 vCPUs (Intel Xeon).", "Our DFT code, HSE06 single point with band energies (10 atoms, 96 k-points, bands at 1 k-point): 40 s on 16 vCPUs (AMD EPYC).", "Our DFT code, r²SCAN single point with band energies (10 atoms, 96 k-points, bands at 4 k-points): 9 s on 4 vCPUs (Intel Xeon).", "Our DFT code, r²SCAN DFPT Γ-point phonons, permittivity and Born charges with their ground state (10 atoms, 100 k-points, 400-point k-mesh for the field's response in a reduced basis): 4.5 min on 16 vCPUs (Intel Xeon).", "pydefect, finite-size charge corrections, 8 runs: 2 to 5 s each on 4 vCPUs (Intel Xeon), summing to 21 s.", "Its runs, timed or not, include those on the perfect crystal, and the semilocal search for the defect's structures."]}}